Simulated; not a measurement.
{"formula": "YSc3Se4", "space_group": "Cmmm", "property": "orbital make-up of the electronic states", "method": {"name": "r²SCAN, with Löwdin's projections of the states", "program": "our DFT code", "known_error": "In our tests on 61 crystals, our DFT code and VASP agreed within 0.05 eV on a centre and 1 point on a share nine times in ten, but another choice of orbitals often changes a share by 10 to 60% of itself, and typically moves a centre by 0.1 eV, or by 0.3 for an early metal's d and 0.7 for a metal's p."}, "notes": ["Our DFT code projects the states on free atoms' orbitals, made orthogonal by Löwdin's method, and our own script averages over energy, so counts and shares are approximate.", "A shell's centre is the mean energy of the middle 80% of its filled states, over all its element's atoms, and its marks are the means around their 10% and 90% points. Its count includes its share of the bonds, so a formally empty shell has one too.", "Energies are from the Fermi level, and states are counted down to −17 eV. A shell may have gaps between its marks, so its centre is a mean and needn't be a level. Weight in a distant band can pull a mark far out, and the centre too.", "Densities of states are of both spins, and are converged to about 5%, except beside narrow peaks and in dips. Those at the Fermi level are averaged over about 0.1 eV, so beside a steep edge they take in its tail.", "The rest of the states lies in shells that aren't named, such as most elements' outer s, or in no orbital, as between the atoms. Most metals' empty p shells aren't projected on, so their neighbours' counts and shares take in part of that weight.", "The d shells of Y and Sc are wide enough to take in part of the neighbours' states, so their weight in the filled states and at the Fermi level can be too high.", "These states are calculated without spin–orbit coupling, which would split Se 4p."], "structure": {"cell": {"a": 7.842, "b": 11.08, "c": 3.918}, "sites": [["Y", "2a", 0, 0, 0], ["Sc", "2b", 0.5, 0, 0], ["Sc", "4f", 0.25, 0.25, 0.5], ["Se", "4h", 0.2606, 0, 0.5], ["Se", "4i", 0, 0.2553, 0]], "relaxed_in": "r²SCAN", "starting_structure": "a calculated one from the Alexandria database"}, "values": {"filled_shells": {"Y 4d": {"electrons_per_atom": 2.3, "centre_eV": null, "lower_mark_eV": null, "upper_mark_eV": -0.4}, "Sc 3d": {"electrons_per_atom": 2.0, "centre_eV": -3.15, "lower_mark_eV": null, "upper_mark_eV": -0.2}, "Se 4p": {"electrons_per_atom": 4.7, "centre_eV": -5.32, "lower_mark_eV": -6.7, "upper_mark_eV": -4.2}}, "states_at_the_fermi_level_per_eV_per_atom": 0.58, "mean_states_per_eV_per_atom_in_ranges_from_the_fermi_level": {"−1.5 to 0 eV": 0.31, "−0.3 to 0 eV": 0.52, "0 to 0.3 eV": 0.68, "0 to 1.5 eV": 1.29}, "shares_at_the_fermi_level_percent": {"Sc 3d": 73, "Y 4d": 14, "Se 4p": 6, "the rest": 7}, "states_at_the_fermi_level_per_eV_per_atom_of_its_element": {"Y 4d": 0.66, "Sc 3d": 1.12, "Se 4p": 0.069}}, "ground_state": {"method": "r²SCAN", "program": "our DFT code", "energy_above_hull_meV_per_atom": 37, "magnetic_order": "none"}, "notes_on_the_results": {"notes": ["Part of Y 4d lies far down, among the s bands, which pull its lower mark down to −11.9 eV, and can pull its centre too, which comes out at −4.26 eV, so neither is given as a value.", "Part of Sc 3d lies far down, among the s bands, which pull its lower mark down to −8.8 eV, so that isn't given as a value.", "Within 1.5 eV of the Fermi level the density of states, per eV and atom and averaged over about 0.1 eV, is highest (2.30) at +1.45 eV. Within 1.5 eV of the Fermi level it is lowest (0.12) at the lower end of that range."]}, "run_times": {"this_property": ["Our DFT code, r²SCAN single point with density of states (8 atoms, 324 k-points, 1,700-point k-mesh for the density of states): 19 s on 16 vCPUs (AMD EPYC)."]}}